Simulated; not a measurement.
{"material": "amorphous C₈₅Si₁₀H₅ at 2.803 g/cm³", "nominal_atomic_percent": {"C": 85.0, "H": 5.0, "Si": 10.0}, "how_its_cells_were_made": "Learned potentials (NEPs) cooled 6 melts of about 104 atoms (starting temperature 4000 K) at 140 to 560 K/ps, at the stated density. Of several coolings of each, the amorphous one of lowest energy was annealed by the learned potential PET-MAD. The amorphous ones were 5 from NEP89. VASP, in r²SCAN+rVV10 without spin, then relaxed each glass's atoms at 0 K. Springs hindered gas molecules from forming while it was hot. The density is an input. So fast a quench leaves far more dangling bonds than a real film has, and the composition may really crystallise or unmix.", "remarks": ["Some of these results are doubtful; see the notes after them."], "cell": "Number 1 of 5. One cell's values scatter about the glass's.", "atoms_in_the_cell": {"C": 88, "H": 4, "Si": 11}, "structure": {"method": "A learned potential's quench, last relaxed in r²SCAN+rVV10 by our DFT code.", "cubic_cell_side_angstrom": 9.328, "positions_angstrom": {"C": [[7.85, 8.09, 5.37], [4.61, 0.53, 6.89], [2.03, 7.77, 1.56], [8.25, 8.34, 0.44], [2.16, 1.15, 6.89], [1.54, 9.07, 3.7], [3.7, 0.79, 4.58], [9.13, 1.37, 7.67], [8.54, 1.34, 9.08], [8.32, 5.57, 5.55], [1.86, 0.09, 6.01], [0.58, 7.33, 1.68], [5.81, 0.91, 7.75], [3.68, 7.43, 6.19], [0.62, 8.92, 6.13], [5.54, 2.69, 3.9], [6.77, 6.62, 7.08], [4.04, 4.08, 6.05], [4.76, 0.97, 5.45], [6.73, 1.98, 7.31], [5.3, 5.56, 4.5], [7.72, 4.2, 1.25], [5.16, 4.85, 5.69], [6.15, 5.08, 6.84], [6.76, 2.27, 5.99], [0.08, 6.48, 0.63], [9.03, 4.57, 1.79], [5.95, 7.8, 7.6], [2.68, 9.09, 4.76], [7.77, 3.24, 5.61], [8.73, 5.66, 2.94], [6.77, 9.07, 7.81], [8.93, 0.22, 6.86], [7.19, 8.61, 4.0], [3.72, 4.21, 2.97], [5.72, 1.9, 5.08], [0.55, 5.16, 0.51], [7.45, 0.3, 3.14], [0.66, 0.35, 1.49], [5.29, 4.53, 7.96], [6.15, 7.65, 3.65], [3.16, 7.72, 4.95], [8.0, 2.34, 8.06], [4.25, 8.38, 0.31], [1.77, 5.98, 5.79], [6.53, 4.01, 2.04], [2.86, 6.44, 6.78], [1.4, 2.56, 0.69], [7.66, 3.79, 4.24], [4.49, 5.44, 3.37], [8.03, 6.57, 7.95], [5.12, 7.69, 2.66], [8.39, 4.96, 4.2], [7.73, 8.98, 6.64], [3.53, 2.7, 8.12], [5.38, 4.11, 1.13], [3.92, 4.01, 1.45], [0.05, 7.8, 5.39], [7.53, 0.12, 9.21], [6.62, 3.46, 3.34], [3.4, 1.42, 7.34], [6.18, 6.62, 4.57], [7.22, 6.74, 5.61], [0.27, 4.73, 8.33], [4.29, 3.68, 7.4], [0.28, 6.31, 6.12], [8.35, 7.02, 9.27], [4.93, 8.78, 1.64], [1.94, 9.15, 2.21], [4.58, 8.27, 7.04], [4.77, 7.65, 8.47], [4.22, 6.61, 2.63], [2.23, 4.49, 3.36], [4.2, 2.92, 3.55], [0.55, 6.63, 3.01], [0.4, 1.45, 0.72], [7.34, 4.29, 9.24], [7.63, 4.43, 6.57], [0.86, 7.68, 4.13], [5.92, 4.27, 9.2], [2.82, 6.61, 2.1], [9.24, 6.02, 7.51], [9.15, 8.55, 1.44], [1.97, 6.0, 3.23], [1.04, 2.04, 7.25], [2.08, 6.82, 4.55], [8.19, 3.95, 8.05], [3.29, 1.83, 3.7]], "H": [[6.04, 1.9, 1.32], [5.42, 1.11, 8.75], [8.19, 1.07, 3.4], [7.85, 6.21, 2.59]], "Si": [[3.57, 0.71, 2.02], [0.42, 2.79, 5.65], [1.58, 3.38, 8.35], [2.64, 5.29, 0.74], [2.22, 4.23, 5.26], [2.48, 8.29, 9.13], [0.99, 3.35, 2.36], [1.22, 1.64, 3.84], [3.32, 2.44, 0.64], [3.78, 6.02, 8.29], [6.5, 0.52, 1.51]]}}, "density": {"method": "It's an input.", "g_per_cm3": 2.8}, "pressure": {"method": "The static pressure at that density, in r²SCAN+rVV10 by our DFT code.", "known_error": "It was within 1.5 GPa of VASP's in 19 films. It depends on the quench, and isn't a prediction of a deposited film's stress.", "gpa": 6.8}, "thermal_conductivity": {"method": "Calculated by the harmonic theory of Allen and Feldman, in r²SCAN+rVV10 without spin, by our plane-wave PAW DFT code. That relaxed the cell's atoms again at its volume, to 0.003 eV/Å, and found its force constants by perturbation theory, at 500 eV and the k-point (¼, ¼, ¼). They were interpolated to 4×4×4 wavevectors. The long-ranged forces of the Born charges are left out in this cell, where the filled and empty levels at that k-point, which may be a defect's, lie within 0.5 eV, and the levels there are smeared by 0.05 eV. A mode's diffusivity sums its couplings to the others by the heat flux, and we gave that sum's delta function a Gaussian's standard deviation of 2.6 meV, which is four spacings of the lower half of the modes. The modes have Bose–Einstein statistics, and the structure is frozen at every temperature. Anharmonicity, the long free paths of sound waves, any electrons' heat and a film's interfaces are left out.", "known_error": "It failed its check, and can read far too low. For 17 films of silicon nitride, silicon and carbon at room temperature, it gave a median 0.7 of the measured value, and 0.4 to 1.0 for eight in ten. It told them apart no better than one constant does. Hydrogenated silicon came out at a third of the measured value, and a bulk diamond-like carbon at under a tenth. Three carbon films read 0.8 to 1.5 at room temperature, and 0.4 to 0.9 at 100 K.", "cautions": ["Some of these results are doubtful; see the notes after them."], "at_300_k_w_per_m_k": 1.45, "along_x_y_and_z_at_300_k_w_per_m_k": [1.51, 1.3, 1.53], "by_temperature_w_per_m_k": {"100 K": 0.398, "150 K": 0.705, "200 K": 0.991, "250 K": 1.24, "300 K": 1.45, "400 K": 1.75, "500 K": 1.95, "600 K": 2.08}, "notes_on_the_results": {"cautions": ["In this cell, halving or doubling the Gaussian changes the value at 100 K by 24%."]}}, "notes_on_the_results": {"remarks": ["1 of the 6 melts ended with crystallites or stacked layers, and is left out."]}, "run_times": ["r²SCAN+rVV10 relaxation, perturbation theory and Allen–Feldman sums in our DFT code (103 atoms): 228 s on 16 vCPUs (AMD EPYC)."]}